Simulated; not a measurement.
{"formula": "CdGa2Cl4", "space_group": "Pbam", "property": "orbital make-up of the electronic states", "method": {"name": "r²SCAN+rVV10, with Löwdin's projections of the states", "program": "our DFT code", "known_error": "In our tests on 61 crystals, our DFT code and VASP agreed within 0.05 eV on a centre and 1 point on a share nine times in ten, but another choice of orbitals often changes a share by 10 to 60% of itself, and typically moves a centre by 0.1 eV, or by 0.3 for an early metal's d and 0.7 for a metal's p."}, "notes": ["Our DFT code projects the states on free atoms' orbitals, made orthogonal by Löwdin's method, and our own script averages over energy, so counts and shares are approximate.", "A shell's centre is the mean energy of the middle 80% of its filled states, over all its element's atoms, and its marks are the means around their 10% and 90% points. Its count includes its share of the bonds, so a formally empty shell has one too.", "In our tests against measurement (in arXiv:1505.05245 and arXiv:2007.11150), r²SCAN put the d states of Zn and Cd 1.6 to 3.2 eV too high.", "Energies are from the valence-band top, and states are counted down to −17 eV. A shell may have gaps between its marks, so its centre is a mean and needn't be a level. Weight in a distant band can pull a mark far out, and the centre too.", "The shares of the highest filled and the lowest empty state are means over any states that are degenerate with them. Those within 0.3 eV can differ, since a flatter band nearby can outweigh that state.", "The rest of the states lies in shells that aren't named, such as most elements' outer s, or in no orbital, as between the atoms. Most metals' empty p shells aren't projected on, so their neighbours' counts and shares take in part of that weight.", "The remaining notes are on the crystal's structure and ground state.", "The gap of a halide in r²SCAN+rVV10 is typically 25 to 35% too narrow, by our tests."], "values": {"filled_shells": {"Cd 4d": {"electrons_per_atom": 10.0, "centre_eV": -7.81, "lower_mark_eV": -8.0, "upper_mark_eV": -7.3}, "Ga 4s": {"electrons_per_atom": 1.9, "centre_eV": -2.81, "lower_mark_eV": -5.3, "upper_mark_eV": -0.4}, "Ga 4p": {"electrons_per_atom": 0.9, "centre_eV": null, "lower_mark_eV": null, "upper_mark_eV": -0.9}, "Cl 3p": {"electrons_per_atom": 5.5, "centre_eV": -2.88, "lower_mark_eV": -4.8, "upper_mark_eV": -1.4}}, "shares_within_0.3_eV_of_the_valence_band_top_percent": {"Ga 4s": 47, "Cl 3p": 45, "Ga 4p": 7, "the rest": 1}, "shares_within_0.3_eV_of_the_conduction_band_bottom_percent": {"Ga 4p": 81, "Cl 3p": 7, "Ga 4s": 1, "the rest": 12}, "shares_of_the_highest_filled_state_percent": {"Cl 3p": 47, "Ga 4s": 43, "Ga 4p": 9, "the rest": 1}, "shares_of_the_lowest_empty_state_percent": {"Ga 4p": 83, "Cl 3p": 5, "the rest": 12}}, "structure": {"cell": {"a": 8.288, "b": 11.5, "c": 3.913}, "sites": [["Cd", "2a", 0, 0, 0], ["Ga", "4h", 0.1118, 0.3127, 0.5], ["Cl", "4g", 0.1444, 0.8004, 0], ["Cl", "4h", 0.1876, 0.0778, 0.5]], "relaxed_in": "r²SCAN+rVV10", "starting_structure": "a calculated one from the Alexandria database"}, "ground_state": {"method": "r²SCAN+rVV10", "program": "our DFT code", "energy_above_hull_meV_per_atom": 109, "magnetic_order": "none"}, "notes_on_the_results": {"notes": ["Part of Ga 4p lies far down, among the s bands, which pull its lower mark down to −15.3 eV, and can pull its centre too, which comes out at −5.11 eV, so neither is given as a value."]}, "run_times": {"this_property": ["Our DFT code, r²SCAN+rVV10 single point with density of states (14 atoms, 63 k-points, 490-point k-mesh for the density of states): 44 s on 16 vCPUs (Intel Xeon)."]}}